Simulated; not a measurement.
{"defect": "interstitial Ag", "place": "0.0 Å into the amorphous InGa₃Zn₂O₈ from interface 2, amorphous InGa₃Zn₂O₈ over amorphous HfO₂", "stack": "amorphous HfO₂ on amorphous InGa₃Zn₂O₈", "series": ["an interstitial at one place by the interface (at atom O125) in a stack of amorphous HfO₂ on amorphous InGa₃Zn₂O₈, by its element"], "model": "The clean cell has 260 atoms and is 11.0 × 11.0 Å in the plane. It repeats 14 Å of amorphous InGa₃Zn₂O₈ and 12 Å of amorphous HfO₂, with no vacuum. The periodic stack has 14 Å of amorphous InGa₃Zn₂O₈ and 12 Å of amorphous HfO₂, with two abrupt interfaces and no hydrogen. Both glasses were melted and quenched together, with walls to keep their cations from mixing, on the learned potential NEP89, and then annealed on the learned potential PET-MAD, while a restraint kept the layers from polarising along the normal. This one was chosen from 8 that r²SCAN relaxed, by their energies, gaps, built-in fields and odd coordinations. It was quenched as InGaZnO₄, and Ga then replaced half of the In, evenly in depth and on the sites with fewer neighbours. r²SCAN aged it by keeping whichever of 601 local disturbances lowered it, and relaxed its atoms and its period at a fixed area. The glass rearranged on that replacement, with atoms moving by up to 2.3 Å, so a site may have other neighbours than in the InGaZnO₄ stack. It is one model of many possible local structures.", "method": "Plane-wave PAW DFT in our DFT code, with waves that fade out about a cutoff of 510 eV and end at 561, the one k-point (¼, ¼, ¼) and 0.01 eV of Gaussian smearing. The meta-GGA r²SCAN and the screened hybrid HSE06 each relaxed all the atoms, at a fixed lattice. The learned potential PET-MAD, which knows no charge, relaxed 70 starts near this site and proposed 27 forms. Rough neutral single points, and then the relaxed states' orbitals, suggested which charges could be stable with the Fermi level between about -0.2 and 4.5 eV on HSE06's scale below. No charge past ±4 was tried, nor past ±2 in a cell that differs from the clean one only by an O atom or an added H. r²SCAN relaxed the likeliest forms, and some that were built by rule, with the charge +3, +2, +1 or 0. In each charge that it held, it also relaxed any new form among the lowest two that another learned potential found from those forms and 32 or more distortions. That search had two rounds, whose starts and forms are counted together, repeats included. The second had more and other distortions, and handed up to twice as many forms to r²SCAN. HSE06 relaxed the lowest of them and further starts, with the charge +1 or 0. Each charge's lowest state was then solved again, in every functional, with a free spin and a search for lower electronic states. A charge counts only if it stays at the defect. Its periodic images are removed by this study's own solution of Komsa and Pasquarello's model, with a Gaussian charge and a fitted dipole between layers of calculated permittivity, lined up at the far atoms. As a check, HSE06 relaxed each state again in a cell of twice the area, without that search. A layer's band edges are calculated apart, in the same functional on a k-mesh, and lined up by the potential at its inner atoms. They are the bulk material's, and lack a thin layer's confinement, though a monolayer's are those of the lone sheet. A crystal's have r²SCAN's shift from spin–orbit coupling, which nothing else has, and a glass's lie in the tails of its bands. No energy has vibrations or temperature.", "known_errors": "Against 10 measured levels of dangling bonds at Si and SiC under SiO₂, HSE06 was 0.58 eV off on average (28% of the gap). That failed our check, as it did no better between like cases than predicting no change. On Si its +1/0 levels were on average 0.31 eV too low (28%), and its 0/−1 levels 0.13 eV too high (12%). On SiC those of a C adatom over a second-layer C, which may not be the measured centre, were 2.01 eV too high (62%). Against 46 measured levels of main-group defects in bulk crystals, placed in the middle of such stacks' channels, HSE06 gave a value for 43, and was 0.13 eV off on average (7% of the gap). That missed our marks, but beat predicting no change between like cases. Against 24 measured levels of transition metals placed likewise, HSE06 was 0.18 eV off on average (13% of the gap). That passed our check. Against 9 measured levels in insulators, which are less surely assigned, HSE06 gave a value for 7, and was 0.54 eV off on average (8% of the insulator's calculated gap), mostly too low. That missed our marks, but beat predicting no change between like cases. Against 36 measured valence offsets at insulators, HSE06 was 0.73 eV off on average (36% of their size), mostly too low. That missed our marks, but beat predicting no change between like cases. HSE06's isotropic hyperfine couplings were a median of 22% from 9 measured ones. That missed our marks, but beat predicting no change between like cases. A 4×4 k-mesh moved r²SCAN's formation energies of seven defects by up to 0.03 eV (about 1%) in a stack on Si that is 12 Å wide, and a Si vacancy's by 0.18 eV (about 5%) in one of 11 Å. The search for forms had one round unless the method says two, and it can miss a lower one, above all in a glass. After one round, a harder search put some charge over 0.1 eV lower in r²SCAN in 18 of 70 random defects, by 0.55 eV on average (19% of those formation energies) and up to 1.3. After two, a third round did so in 8 of 50 others, by 0.47 eV on average (23% of those formation energies) and up to 1.0. A state with fewer than two unpaired electrons had our DFT code's light search for lower electronic states, and its standard one lowered none of 180 such states. In 139 defects, VASP's r²SCAN levels on the same structures differed by 0.02 eV on average (0.8% of the first layer's HSE06 gap).", "notes": ["None of the other charges that were tried gave HSE06 a deep level in that range. This cell can't show a shallow level.", "In HSE06 the valence band of amorphous HfO₂ reaches into the gap of amorphous InGa₃Zn₂O₈, to 0.07 eV, so a level or a Fermi level under that lies in that band."], "conventions": "Edges, levels and orbitals count from each functional's own valence edge of amorphous InGa₃Zn₂O₈, where that layer comes nearest to the defect. A formation energy has the Fermi level there, and exchanges atoms with fcc Ag. A solid element has its r²SCAN structure, a dense k-mesh, and no spin unless it's Cr, Mn, Fe, Co or Ni. A hybrid's energy for a metal is a doubtful zero, as the program often warned there of an unstable state, and its search lowered Co and Ni by 0.1 to 0.3 eV an atom. Atoms keep their numbers in the clean stack. The near atoms' places count from the defect's centre, with z across the layers. Each is at its periodic image nearest that, so a bond may cross the cell's edge. An IAO charge is an atom's charge in our DFT code's intrinsic atomic orbitals.", "band_edges_eV": {"HSE06": {"amorphous InGa₃Zn₂O₈": {"valence": 0.0, "conduction": 2.86}, "amorphous HfO₂": {"valence": 0.07, "conduction": 5.62}}, "HISS": {"amorphous InGa₃Zn₂O₈": {"valence": 0.0, "conduction": 3.81}, "amorphous HfO₂": {"valence": 0.13, "conduction": 6.49}}, "TASK": {"amorphous InGa₃Zn₂O₈": {"valence": 0.0, "conduction": 2.71}, "amorphous HfO₂": {"valence": -0.09, "conduction": 5.23}}, "r²SCAN": {"amorphous InGa₃Zn₂O₈": {"valence": 0.0, "conduction": 1.71}, "amorphous HfO₂": {"valence": -0.08, "conduction": 4.37}}}, "lowest held charges as the Fermi level rises through the gap of amorphous InGa₃Zn₂O₈": {"HSE06": ["+1"], "HISS": ["+1"], "TASK": ["+1"], "r²SCAN": ["+1"]}, "charge_states": [{"charge": "+1", "formation_energy_eV": {"HSE06": -0.07, "HISS": -0.76, "r²SCAN": 0.59}, "in_HSE06": {"net_spin_moment_mu_B": 0, "atoms": [{"atom": "Ag261", "bonds_angstrom": {"O61": 2.127, "O125": 2.138, "In39": 2.752, "In32": 2.828, "Hf151": 2.916}, "iao_charge": 0.82}, {"atom": "Ga6", "bonds_angstrom": {"O118": 1.866, "O234": 1.877, "O203": 1.913, "O75": 1.96, "O240": 2.158}, "iao_charge": 1.08, "iao_charge_in_the_clean_stack": 1.07}, {"atom": "O93", "bonds_angstrom": {"In32": 2.108, "In24": 2.127, "In37": 2.158}, "bond_angles_degrees": [100.3, 106.0, 135.4], "iao_charge": -0.84, "iao_charge_in_the_clean_stack": -0.83}, {"atom": "Ga13", "bonds_angstrom": {"O102": 1.85, "O206": 1.874, "O110": 1.933, "O231": 1.97, "O222": 1.972}, "iao_charge": 1.04, "iao_charge_in_the_clean_stack": 1.02}, {"atom": "O107", "bonds_angstrom": {"Ga10": 1.993, "Ga7": 2.017, "Hf152": 2.142}, "bond_angles_degrees": [91.7, 96.6, 101.5], "iao_charge": -0.82, "iao_charge_in_the_clean_stack": -0.79}, {"atom": "In32", "bonds_angstrom": {"O230": 2.079, "O93": 2.108, "O231": 2.169, "O75": 2.286, "O233": 2.346, "Ag261": 2.828}, "iao_charge": 1.1, "iao_charge_in_the_clean_stack": 1.19}, {"atom": "O70", "bonds_angstrom": {"Zn50": 2.035, "In39": 2.206, "In37": 2.219}, "bond_angles_degrees": [97.0, 121.7, 126.4], "iao_charge": -0.99, "iao_charge_in_the_clean_stack": -0.93}, {"atom": "In39", "bonds_angstrom": {"O102": 2.005, "O225": 2.085, "O70": 2.206, "O181": 2.272, "O204": 2.324, "Ag261": 2.752}, "iao_charge": 1.1, "iao_charge_in_the_clean_stack": 1.18}], "new_bonds_angstrom": {"In32–Ag261": 2.83, "In39–O204": 2.32, "In39–Ag261": 2.75, "O61–Ag261": 2.13, "O125–Ag261": 2.14, "Hf151–Ag261": 2.92}, "broken_bonds_angstrom": {"Ga6–O93": 2.56, "Ga13–O107": 2.49, "In32–O70": 2.65, "In39–O61": 3.22, "In39–O125": 2.98}, "largest_move_of_a_host_atom_angstrom": {"within 5 Å": 0.64, "beyond": 0.43}, "included_correction_for_periodic_images_eV": 0.05, "near_atoms_angstrom": {"Ag261": [0.0, 0.0, 0.0], "O61": [1.99, 0.67, 0.35], "O125": [-2.11, 0.28, -0.22], "O192": [-0.6, -2.39, -0.65], "O70": [-0.88, 0.5, 2.36], "In39": [-0.58, 2.38, 1.25], "In32": [-0.32, -2.05, 1.92], "O225": [0.65, 2.75, -0.39], "Hf151": [0.54, -1.63, -2.36], "O75": [1.83, -1.28, 1.96], "Hf150": [2.23, 1.53, -1.38], "O100": [1.3, 0.22, -2.74], "O106": [-1.47, -0.98, -2.59], "O230": [-2.3, -1.8, 1.34], "Ga27": [2.28, 0.72, 2.19], "Zn50": [-2.77, 0.13, 1.72], "O207": [2.76, -1.51, -1.06], "O204": [-1.94, 3.02, -0.53], "O181": [1.37, 2.42, 2.4], "O233": [1.19, -3.51, 0.87], "O93": [-0.1, -1.87, 4.01], "Hf152": [0.07, -4.39, -0.64], "In37": [-0.12, 0.25, 4.43], "O240": [2.0, 0.12, 4.05], "O102": [-1.38, 3.26, 2.86], "Ga7": [1.83, 4.17, 0.14], "O231": [-1.16, -3.96, 2.53], "Ga6": [2.44, -1.96, 3.7], "O107": [0.22, 5.13, 0.9], "O203": [2.55, -3.76, 3.06], "Ga10": [1.34, -4.93, 2.25], "O234": [4.23, -1.45, 3.43], "In24": [-1.23, -3.55, 4.66], "Ga13": [-1.36, 5.11, 2.82], "O110": [-2.97, 5.24, 1.75], "O222": [0.45, 5.16, 3.59], "O118": [2.39, -2.34, 5.52], "O206": [-1.98, -5.5, 4.55]}}, "change of HSE06's formation energy in a cell of twice the area, eV": 0.07, "higher_forms_without_the_electronic_search": {"r²SCAN": [{"eV_higher": 0.06, "net_spin_moment_mu_B": 0, "new_bonds_angstrom": {"Ga7–O181": 2.01, "In32–Ag261": 2.73, "In39–O204": 2.15, "In39–Ag261": 2.78, "O61–Ag261": 2.15, "O125–Ag261": 2.25, "Hf151–Ag261": 2.88, "O192–Ag261": 2.52}, "broken_bonds_angstrom": {"Ga7–O224": 2.72, "In32–O70": 2.51, "In39–O61": 3.66, "In39–O181": 3.11}}, {"eV_higher": 0.17, "net_spin_moment_mu_B": 0, "new_bonds_angstrom": {"In32–Ag261": 2.74, "In39–Ag261": 2.75, "O61–Ag261": 2.17, "O125–Ag261": 2.26, "O192–Ag261": 2.27}, "broken_bonds_angstrom": {"In32–O192": 2.77, "In39–O61": 2.92, "O67–Hf145": 3.1, "O125–Hf155": 3.07}}]}}], "charges_tried_and_not_held": {"HSE06": {"0": "an electron lay in the stack's own empty states, wholly or in part"}, "r²SCAN": {"0": "an electron lay in the stack's own empty states, wholly or in part"}}, "agreement_of_the_functionals": {"formation_energies_of_one_sign": "0 of 1"}, "run_times": ["r²SCAN relaxation in our DFT code (260 atoms): 227 s on 16 vCPUs (AMD EPYC).", "search of the defect's forms with the learned potential PET-MAD, 2 runs (261 atoms): 389 to 461 s each on 16 vCPUs (AMD EPYC).", "r²SCAN single point with a search for lower states in our DFT code (260 atoms): 201 s on 32 vCPUs (AMD EPYC).", "r²SCAN rough single points on the proposed forms in our DFT code, 8 runs (261 atoms): 70 to 471 s each on 16 vCPUs (AMD EPYC 9755, Intel Xeon 6975P-C, Intel Xeon Platinum 8124M).", "r²SCAN relaxation in our DFT code, 10 runs (260 to 261 atoms): 18 to 39 s each on one H100.", "relaxations with a learned potential, and not DFT, 2 runs (261 atoms): 10 to 18 s each on one shared H100.", "r²SCAN single point with a search for lower states in our DFT code (261 atoms): 18 s on one H100.", "HSE06 relaxation in our DFT code (260 atoms): 405 s on 32 vCPUs (AMD EPYC).", "HSE06 single point with a search for lower states in our DFT code (260 atoms): 1,134 s on 32 vCPUs (AMD EPYC).", "HSE06 relaxation in our DFT code, 3 runs (261 to 521 atoms): 26 to 72 s each on one H100.", "HSE06 single point with a search for lower states in our DFT code (261 atoms): 65 s on one H100.", "HISS single point with a search for lower states in our DFT code (261 atoms): 82 s on one H100.", "HISS single point with a search for lower states in our DFT code (260 atoms): 1,857 s on 32 vCPUs (Intel Xeon).", "TASK single point with a search for lower states in our DFT code (261 atoms): 19 s on one H100.", "TASK single point with a search for lower states in our DFT code (260 atoms): 219 s on 32 vCPUs (AMD EPYC).", "HSE06 relaxation in our DFT code (520 atoms): 54 s on one H200."]}